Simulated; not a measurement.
{"formula": "Tl3Pm2ErTe6", "space_group": "C2/m", "property": "electric field gradients and quadrupole couplings", "method": {"name": "r²SCAN+rVV10", "program": "our DFT code", "known_error": "In our tests on 74 crystals, 83 quadrupole couplings of various elements lay typically 10% from the measured ones, and within 25% four times in five, though small ones can be far off."}, "notes": ["The gradients are for atoms at rest. Vzz is the tensor's principal value of largest size. A site's number counts its element's sites in the structure's order.", "Spin–orbit coupling is left out, which can move the gradients at and beside Tl and Te. In our tests it moved some heavy elements' by next to nothing, and Bi's in Bi₂Se₃ by over half.", "We haven't compared a gradient at Tl1 and Tl2 with measurement, so the known error doesn't cover it.", "The remaining notes are on the crystal's structure and ground state.", "Pm and Er are calculated as trivalent, with their 4f electrons held in the core, so those moments and levels are left out. Their PAW files are pslibrary's, regenerated with an added f projector that was set by agreement with VASP.", "Without spin–orbit coupling, a narrow gap in r²SCAN+rVV10 of a compound of Sb, Te, Hg or Tl can be too wide as well as too narrow.", "With spin–orbit coupling a gap in r²SCAN+rVV10 is usually too narrow, so it needn't be nearer the real one than the gap without.", "The ground state's values with spin–orbit coupling are our DFT code's without it, plus the changes that VASP finds in r²SCAN, since our DFT code can't add it with our PAW files that hold 4f electrons in the core."], "caution": "Some of these results are doubtful; see the notes after them.", "values": {"sites": {"Tl1": {"Vzz_1e21_V_per_m2": -3.83, "asymmetry": 0.85}, "Tl2": {"Vzz_1e21_V_per_m2": -3.22, "asymmetry": 0.21}, "Pm": {"Vzz_1e21_V_per_m2": null}, "Er": {"Vzz_1e21_V_per_m2": null}, "Te1": {"Vzz_1e21_V_per_m2": 3.44, "asymmetry": 0.24, "Vzz_axis": "at 45° to its shortest bond (to Er)"}, "Te2": {"Vzz_1e21_V_per_m2": 3.36, "asymmetry": 0.18, "Vzz_axis": "at 46° to its shortest bond (to Er)"}}}, "structure": {"cell": {"a": 7.723, "b": 13.374, "c": 8.481, "beta": 107.66}, "sites": [["Tl", "2a", 0, 0, 0], ["Tl", "4g", 0, 0.3304, 0], ["Pm", "4h", 0, 0.1662, 0.5], ["Er", "2d", 0, 0.5, 0.5], ["Te", "4i", 0.2487, 0, 0.7207], ["Te", "8j", 0.235, 0.3375, 0.7179]], "relaxed_in": "r²SCAN+rVV10", "starting_structure": "a calculated one from the Alexandria database"}, "ground_state": {"method": "r²SCAN+rVV10", "program": "our DFT code", "energy_above_hull_meV_per_atom": 2, "magnetic_order_without_4f_moments": "none"}, "notes_on_the_results": {"notes": ["In 10²¹ V/m², Vzz comes out as −0.26 (asymmetry 0.57) at Pm and −1.99 (asymmetry 0.44) at Er. That isn't given as a value, since the 4f electrons are frozen as a round shell, which leaves out their own gradient.", "By Löwdin's projections, Te1's p orbital along the axis of Vzz holds 1.50 electrons, and the two across it 1.54 each on average; Te2's p orbital along the axis of Vzz holds 1.50 electrons, and the two across it 1.54 each on average. These counts move charge from anions to cations, so they compare only between sites with like neighbours, and to about 0.03 electron. In our tests an imbalance of under 0.2 electron followed the gradient poorly.", "Where the asymmetry is near 1, Vzz's sign and axis say little.", "The remaining notes are on the crystal's structure and ground state.", "The ground state's band edges weren't searched for again with spin–orbit coupling, so its gap with that may be too wide."]}, "run_times": {"this_property": ["Our DFT code, r²SCAN+rVV10 single point with electric field gradients (12 atoms, 100 k-points): 14 s on 16 vCPUs (Intel Xeon).", "Our DFT code, r²SCAN+rVV10 single point (12 atoms, 100 k-points): 23 s on 16 vCPUs (Intel Xeon).", "Together these used 9.9 vCPU-minutes."]}}